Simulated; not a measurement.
{"formula": "C20H20Cl4CuN14", "space_group": "P-1", "property": "orbital make-up of the electronic states", "method": {"name": "r²SCAN+rVV10, with Löwdin's projections of the states", "program": "our DFT code", "known_error": "In our tests on 61 crystals, our DFT code and VASP agreed within 0.05 eV on a centre and 1 point on a share nine times in ten, but another choice of orbitals often changes a share by 10 to 60% of itself, and typically moves a centre by 0.1 eV, or by 0.3 for an early metal's d and 0.7 for a metal's p."}, "notes": ["Our DFT code projects the states on free atoms' orbitals, made orthogonal by Löwdin's method, and our own script averages over energy, so counts and shares are approximate.", "A shell's centre is the mean energy of the middle 80% of its filled states, over all its element's atoms, and its marks are the means around their 10% and 90% points. Its count includes its share of the bonds, so a formally empty shell has one too.", "What a shell has below the lowest energy that is counted, as in the 2s bands of N, O and F, is left out, so its count can be short.", "Energies are from the valence-band top, and states are counted down to −12 eV. A shell may have gaps between its marks, so its centre is a mean and needn't be a level. Weight in a distant band can pull a mark far out, and the centre too.", "The shares of the highest filled and the lowest empty state are means over any states that are degenerate with them. Those within 0.3 eV can differ, since a flatter band nearby can outweigh that state.", "The rest of the states lies in shells that aren't named, such as most elements' outer s, or in no orbital, as between the atoms. Most metals' empty p shells aren't projected on, so their neighbours' counts and shares take in part of that weight.", "The remaining notes are on the crystal's structure and ground state.", "Without a U, the gap in r²SCAN+rVV10 of a compound with moments on an open d shell can be several times too narrow.", "r²SCAN+rVV10 can choose the wrong magnetic order, or give one to a crystal that really has none."], "caution": "The crystal's structure or ground state is in some doubt; see the notes after the results.", "values": {"filled_shells": {"Cu 3d": {"electrons_per_atom": 9.3, "centre_eV": -2.25, "lower_mark_eV": -4.1, "upper_mark_eV": -0.7}, "C 2p": {"electrons_per_atom": 2.6, "centre_eV": -5.64, "lower_mark_eV": -9.4, "upper_mark_eV": -2.1}, "N 2p": {"electrons_per_atom": 3.3, "centre_eV": -4.77, "lower_mark_eV": -9.5, "upper_mark_eV": -1.4}, "H 1s": {"electrons_per_atom": 0.6, "centre_eV": -6.14, "lower_mark_eV": -9.4, "upper_mark_eV": -3.3}, "Cl 3p": {"electrons_per_atom": 5.3, "centre_eV": -2.51, "lower_mark_eV": -5.9, "upper_mark_eV": -1.0}}, "shares_within_0.3_eV_of_the_valence_band_top_percent": {"Cl 3p": 40, "Cu 3d": 28, "N 2p": 18, "C 2p": 4, "H 1s": 2, "the rest": 7}, "shares_within_0.3_eV_of_the_conduction_band_bottom_percent": {"N 2p": 79, "Cu 3d": 10, "Cl 3p": 5, "C 2p": 1, "the rest": 4}, "shares_of_the_highest_filled_state_percent": {"Cl 3p": 39, "Cu 3d": 28, "N 2p": 19, "C 2p": 5, "H 1s": 2, "the rest": 7}, "shares_of_the_lowest_empty_state_percent": {"N 2p": 96, "C 2p": 1, "the rest": 3}, "other_spins_edge_below_the_valence_band_top_eV": 0.4, "other_spins_edge_above_the_conduction_band_bottom_eV": 0.0, "top_and_bottom_have_opposite_spins": false}, "structure": {"cell": {"a": 8.109, "b": 8.634, "c": 10.197, "alpha": 83.22, "beta": 67.47, "gamma": 80.01}, "sites": [["Cu", "1a", 0, 0, 0], ["C", "2i", 0.0109, 0.9749, 0.6816], ["C", "2i", 0.099, 0.3068, 0.8958], ["C", "2i", 0.1875, 0.4369, 0.8704], ["C", "2i", 0.2366, 0.517, 0.3159], ["C", "2i", 0.249, 0.1802, 0.0398], ["C", "2i", 0.284, 0.0375, 0.1304], ["C", "2i", 0.2615, 0.3904, 0.4145], ["C", "2i", 0.2948, 0.8516, 0.4921], ["C", "2i", 0.3119, 0.4368, 0.9333], ["C", "2i", 0.3429, 0.3068, 0.0186], ["N", "2i", 0.0225, 0.8213, 0.6608], ["N", "2i", 0.127, 0.9593, 0.2078], ["N", "2i", 0.1243, 0.0726, 0.5923], ["N", "2i", 0.1294, 0.181, 0.9782], ["N", "2i", 0.1715, 0.758, 0.5634], ["N", "2i", 0.2195, 0.6201, 0.2372], ["N", "2i", 0.2705, 0.0083, 0.495], ["H", "2i", -0.0026, 0.3038, 0.852], ["H", "2i", 0.151, 0.8388, 0.2149], ["H", "2i", 0.1561, 0.5375, 0.8054], ["H", "2i", 0.143, 0.3295, 0.4601], ["H", "2i", 0.2828, 0.4396, 0.4996], ["H", "2i", 0.3423, 0.071, 0.2019], ["H", "2i", 0.3793, 0.5389, 0.9183], ["H", "2i", 0.382, 0.9494, 0.0615], ["H", "2i", 0.3782, 0.3047, 0.3613], ["H", "2i", 0.4385, 0.3009, 0.0703], ["Cl", "2i", 0.2675, 0.8583, 0.857], ["Cl", "2i", 0.494, 0.7681, 0.3715]], "relaxed_in": "r²SCAN+rVV10", "starting_structure": "a measured one from the Crystallography Open Database"}, "ground_state": {"method": "r²SCAN+rVV10", "program": "our DFT code", "energy_above_hull_meV_per_atom": 352, "magnetic_order": "ferromagnetic", "kind_of_order_is_decided_in_this_method": false}, "notes_on_the_results": {"notes": ["The remaining notes are on the crystal's structure and ground state.", "The magnetic order is undecided, since the lowest states are too close to rank with confidence. The spins lie 8.1 Å or more apart and hardly couple, so they would be paramagnetic at all but the lowest temperatures."]}, "run_times": {"this_property": ["Our DFT code, r²SCAN+rVV10 single point with density of states (59 atoms, 36 k-points, 336-point k-mesh for the density of states, spin-polarised): 5.8 min on 16 vCPUs (AMD EPYC)."]}}